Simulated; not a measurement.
{"formula": "SrAuIn2", "space_group": "P2_1/m", "property": "plasma frequency and Fermi velocity", "method": {"name": "r²SCAN", "program": "The DFT code and BoltzTraP2 26.3.1", "known_error": "In our tests on 28 metals, its plasma frequencies missed the measured ones by 13% in the median and were mostly too high, most of all in the magnets Fe and FeSn, at 1.7 and 2.6 times the measured."}, "notes": ["BoltzTraP2 interpolated the bands from 699 irreducible k-points. The sums over the Fermi surface are at 300 K, without spin–orbit coupling. The plasma frequency is Drude's, unscreened. All electrons are taken to have one mean free path λ, which isn't calculated. Correlations that make electrons heavier are left out."], "caution": "The crystal's structure or ground state is in some doubt; see the notes after the results.", "values": {"plasma_frequency_eV": 3.56, "rms_fermi_velocity_1e5_m_per_s": 5.95, "resistivity_times_mean_free_path_1e-16_ohm_m2": 24.6, "lowest_plasma_frequency_eV": 2.7, "highest_plasma_frequency_eV": 4.04, "resistivity_times_mean_free_path_along_best_axis_1e-16_ohm_m2": 20.4, "resistivity_times_mean_free_path_along_worst_axis_1e-16_ohm_m2": 41.6}, "structure": {"cell": {"a": 5.405, "b": 4.916, "c": 8.364, "beta": 96.2}, "sites": [["Sr", "2e", 0.0232, 0.25, 0.197], ["Au", "2e", 0.1837, 0.25, 0.6064], ["In", "2e", 0.486, 0.25, 0.9052], ["In", "2e", 0.6728, 0.25, 0.5551]], "relaxed_in": "r²SCAN", "starting_structure": "a calculated one from the Alexandria database"}, "ground_state": {"method": "r²SCAN", "program": "dft", "energy_above_hull_meV_per_atom": 77, "magnetic_order": "none"}, "notes_on_the_results": {"notes": ["The plasma frequency is 4.04 eV at 22° from a, 3.81 along b and 2.70 at 7° from [101], with a root mean square of 3.56. On their own k-mesh, these sums have 0.38 states per eV and atom at the Fermi level.", "The resistivity times λ is 41.6 × 10⁻¹⁶ Ω m² at 5° from [101] and 20.4 across that direction, with a harmonic mean of 24.6.", "The remaining notes are on the crystal's structure and ground state.", "Another structure of this formula, one built by analogy with a form of CaAuIn₂, in space group Cmcm, lies 71 meV per atom below the crystal."]}, "run_times": {"this_property": ["r²SCAN single point with band energies, 5 runs (8 atoms, 192 k-points): from 9 s (bands at 108 k-points) to 29 s (bands at 699 k-points) on 16 vCPUs, summing to 99 s.", "BoltzTraP2, band interpolation and Boltzmann transport, 3 runs (8 atoms, 4 bands): from 4 s (108 irreducible k-points) to 6 s (699 irreducible k-points) on 4 vCPUs (AMD EPYC), summing to 14 s.", "Together these used 27 vCPU-minutes."]}}